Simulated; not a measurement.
{"formula": "Mg3Ag12In", "space_group": "P4/mmm", "property": "electric field gradients and quadrupole couplings", "method": {"name": "r²SCAN", "program": "dft", "known_error": "In our tests on 74 crystals, 83 quadrupole couplings of various elements lay typically 10% from the measured ones, and within 25% four times in five, though small ones can be far off."}, "notes": ["Spin–orbit coupling is left out, which can move the gradients at and beside In. In our tests it moved some heavy elements' by next to nothing, and Bi's in Bi₂Se₃ by over half."], "caution": "Some of these results are doubtful; see the notes after them.", "values": {"sites": null}, "structure": {"cell": {"a": 4.149, "c": 16.447}, "sites": [["Mg", "1a", 0, 0, 0], ["Mg", "2g", 0, 0, 0.247], ["Ag", "1c", 0.5, 0.5, 0], ["Ag", "1d", 0.5, 0.5, 0.5], ["Ag", "2h", 0.5, 0.5, 0.2473], ["Ag", "4i", 0, 0.5, 0.1233], ["Ag", "4i", 0, 0.5, 0.3711], ["In", "1b", 0, 0, 0.5]], "relaxed_in": "r²SCAN", "starting_structure": "a calculated one from the Alexandria database"}, "ground_state": {"method": "r²SCAN", "program": "dft", "energy_above_hull_meV_per_atom": 5, "magnetic_order": "none"}, "notes_on_the_results": {"notes": ["The gradients are for atoms at rest. Vzz is the tensor's principal value of largest size, in 10²¹ V/m², and η its asymmetry. C_Q is the size of eQVzz/h, for ¹¹⁵In, which has spin 9/2 and Q = +772 mb (Stone, IAEA, INDC(NDS)-0833, 2021). A site's number counts its element's sites in the structure's order. None is given as a value, since a gradient at In didn't settle.", "The gradient at In didn't settle, since its Vzz of about −1.29 changes by 0.91 on a coarser mesh of k-points.", "Vzz at other sites: Mg1 +0.01, Mg2 +0.10, Ag1 −2.96, Ag2 −2.49, Ag3 −2.90, Ag4 −3.54, Ag5 −2.87.", "At another element's site that isn't called unsure, a coarser mesh of k-points may change the gradient by up to a quarter, or by 0.04 × 10²¹ V/m² where it is small."]}, "run_times": {"this_property": ["r²SCAN single point with electric field gradients (16 atoms, 676 k-points): 23 s on 16 vCPUs (Intel Xeon).", "r²SCAN single point with electric field gradients (16 atoms, 288 k-points): 39 s on 4 vCPUs (Intel Xeon).", "Together these used 8.7 vCPU-minutes."]}}